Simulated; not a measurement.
{"formula": "La6AsSe3S2", "space_group": "C2/m", "property": "electric field gradients and quadrupole couplings", "method": {"name": "r²SCAN+rVV10", "program": "dft", "known_error": "In our tests on 74 crystals, 83 quadrupole couplings of various elements lay typically 10% from the measured ones, and within 25% four times in five, though small ones can be far off."}, "notes": ["The gradients are for atoms at rest. Vzz is the tensor's principal value of largest size. A coupling is the size of eQVzz/h, for the isotope's tabulated quadrupole moment Q (Stone, IAEA, INDC(NDS)-0833, 2021). A site's number counts its element's sites in the structure's order."], "caution": "Some of these results are doubtful; see the notes after them.", "values": {"sites": {"La1": {"Vzz_1e21_V_per_m2": -4.27, "asymmetry": 0.08, "isotope": "139La", "quadrupole_coupling_size_MHz": 21.3, "highest_NQR_line_MHz": 4.55}, "La2": {"Vzz_1e21_V_per_m2": 0.38, "asymmetry": 0.31, "isotope": "139La", "quadrupole_coupling_size_MHz": 1.89, "highest_NQR_line_MHz": 0.401}, "La3": {"Vzz_1e21_V_per_m2": 4.26, "asymmetry": 0.14, "isotope": "139La", "quadrupole_coupling_size_MHz": 21.2, "highest_NQR_line_MHz": 4.53}, "As": {"Vzz_1e21_V_per_m2": -0.78, "asymmetry": 0.93, "Vzz_axis": "along b", "isotope": "75As", "quadrupole_coupling_size_MHz": 5.87, "highest_NQR_line_MHz": 3.33}, "Se1": {"Vzz_1e21_V_per_m2": 1.79, "asymmetry": 0.76}, "Se2": {"Vzz_1e21_V_per_m2": -1.05, "asymmetry": 0.43}, "S": {"Vzz_1e21_V_per_m2": -0.36, "asymmetry": 0.51, "isotope": "33S", "quadrupole_coupling_size_MHz": 0.604, "highest_NQR_line_MHz": 0.315}}}, "structure": {"cell": {"a": 18.612, "b": 4.257, "c": 8.539, "beta": 103.81}, "sites": [["La", "4i", 0.1653, 0, 0.0934], ["La", "4i", 0.1706, 0, 0.5737], ["La", "4i", 0.4957, 0, 0.7532], ["As", "2a", 0, 0, 0], ["Se", "2c", 0, 0, 0.5], ["Se", "4i", 0.3344, 0, 0.168], ["S", "4i", 0.3328, 0, 0.6663]], "relaxed_in": "r²SCAN+rVV10", "starting_structure": "a calculated one from the Alexandria database"}, "ground_state": {"method": "r²SCAN+rVV10", "program": "dft", "energy_above_hull_meV_per_atom": 6, "magnetic_order": "none"}, "notes_on_the_results": {"notes": ["At As, a coarser mesh of k-points changes the gradient by 6%.", "By Löwdin's projections, As's p orbital along the axis of Vzz holds 1.30 electrons, and the two across it 1.30 each on average. These counts move charge from anions to cations, so they compare only between sites with like neighbours, and to about 0.03 electron. In our tests an imbalance of under 0.2 electron followed the gradient poorly.", "At La1, La2, La3, Se1, Se2 and S, a coarser mesh of k-points may change the gradient by up to a quarter, or by 0.04 × 10²¹ V/m² where it is small.", "Where the asymmetry is near 1, Vzz's sign and axis say little."]}, "run_times": {"this_property": ["r²SCAN+rVV10 single point with electric field gradients, 2 runs (12 atoms): 20 s (288 k-points) and 29 s (600 k-points) on 16 vCPUs (AMD EPYC).", "r²SCAN+rVV10 single point (12 atoms, 288 k-points): 23 s on 16 vCPUs (AMD EPYC).", "Together these used 19 vCPU-minutes."]}}